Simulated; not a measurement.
{"formula": "GeO2", "space_group": "P4_2/mnm", "property": "point defect", "of": {"defect": "F on O's site"}, "method": {"name": "HSE06 supercell at one k-point, with the atoms held where r²SCAN left them after a search in PBEsol, and corrected for its size", "program": "VASP 6.6.1, with our DFT code for the band gap and the permittivities, and pydefect 0.10.1 for the correction", "known_error": "Twenty donors' levels were 0.13 eV from measured ones on average, but the eight deeper than 0.1 eV were 0.3 off and the worst 1.2."}, "notes": ["Charges from +1 to −1 were calculated, in a supercell of 96 atoms whose images lie 10.5 Å apart. There, at one mean-value k-point, away from Γ, VASP relaxed eight defect structures with PBEsol, and then, with r²SCAN, the best at each charge that the defect held. A relaxation stops, often at its first step in the second functional, once it is predicted to gain under 4 meV more in the first or 8 meV in the second, and that gain is counted. One that runs out of steps may have up to 50 meV left. The size correction (after Kumagai and Oba) uses a static permittivity of 10.4 to 14.1 by axis.", "Only the nearest neighbours are listed, so longer bonds may be left out.", "The remaining notes are on the crystal's structure and ground state.", "The gap in r²SCAN is typically 20 to 30% too narrow, by our tests."], "caution": "Some of these results are doubtful; see the notes after them.", "values": {"host_band_gap_eV": 3.73, "stable_charges": [1, 0], "transition_levels": [{"charges": "+1/0", "above_valence_band_eV": 3.71, "below_conduction_band_eV": 0.02, "kind": "shallow donor"}]}, "structure": {"cell": {"a": 4.411, "c": 2.87}, "sites": [["Ge", "2a", 0, 0, 0], ["O", "4f", 0.306, 0.306, 0]], "relaxed_in": "r²SCAN", "starting_structure": "a calculated one from the Materials Project"}, "ground_state": {"method": "r²SCAN", "program": "our DFT code", "energy_above_hull_meV_per_atom": 0, "magnetic_order": "none"}, "notes_on_the_results": {"notes": ["VASP then ran HSE06 on two of the defect's structures and on the perfect cell, with the atoms held. Those are the states that were stable in r²SCAN or might become so, and the hybrid hasn't tested any other charge. The valence-band top is the perfect cell's highest level, moved by r²SCAN's step from its k-point to the true top, and the gap of 3.7 eV is HSE06's by our DFT code.", "As the Fermi level rises through the gap, the defect's charge goes from +1 to 0. (+1/0) is shallow: no deeper state of its electron was found, and a hydrogen-like model with a calculated band mass of 0.27 free-electron masses binds it by roughly 0.022 eV. No negative state was found to be stable in the gap.", "Counting from the valence-band top, the study from r²SCAN's energies, in the same gap, has (+1/0) shallow, about 0.022 eV from the conduction-band bottom by a hydrogen-like model.", "At a charge of +1, it has 3 Ge at 2.01 to 2.05 Å and 1 O at 2.41 Å, where O had 3 Ge at 1.88 to 1.91 Å and 1 O at 2.42 Å.", "In HSE06 some of the charge is in a band at a charge of 0, so that state is left out.", "At a charge of −1 the extra electrons spread widely from each of the search's usual starting structures that settled in PBEsol, whose conduction band lies too low. So four distorted starting structures were relaxed again at a k-point where that band lies 0.81 eV higher. None gave a settled structure with those electrons localised in the gap. A DX centre isn't ruled out.", "These further numbers aren't settled. A state at a charge of 0 isn't counted, since some of the charge is in a band. If it is counted, then by HSE06's own states, at +1 and 0, (+1/0) lies 0.68 eV inside the conduction band. The energy of so spread an electron depends on the cell. At its one k-point, the perfect crystal's lowest empty level lies 1.05 eV above the conduction-band bottom, and the electron gains up to 0.15 eV by exchange with itself.", "A shallow level's depth isn't the hybrid's own, since the model takes its mass and permittivity from the study in r²SCAN. HSE06 often makes so wide a gap too narrow, by a few tenths of an eV or, in the widest, by over 2 eV, so levels may lie further from one edge or both than is given, and one just inside the true gap may be missed.", "The remaining notes are on the crystal's structure and ground state.", "The crystal's relaxation began in space group Pnnm with 6 atoms in the primitive cell, and ended within 0.03 Å of the higher symmetry of space group P4_2/mnm."]}, "run_times": {"this_property": ["Our DFT code, r²SCAN single point (6 atoms, 160 k-points): 4 s on 4 vCPUs (AMD EPYC).", "Our DFT code, HSE06 single point (6 atoms, 200 k-points): 8 s on 16 vCPUs (AMD EPYC).", "Our DFT code, r²SCAN single point with band energies (6 atoms, 490 k-points, bands at 4 k-points): 6 s on 4 vCPUs (AMD EPYC).", "Our DFT code, r²SCAN DFPT Γ-point phonons, permittivity and Born charges with their ground state (6 atoms, 250 k-points, further k-points of its own for the field's response): 23 s on 4 vCPUs (AMD EPYC).", "pydefect, finite-size charge corrections, 10 runs: 2 to 4 s each on 4 vCPUs (AMD EPYC), summing to 30 s.", "Its runs, timed or not, include those on the perfect crystal, and the semilocal search for the defect's structures."]}}